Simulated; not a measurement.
{"formula": "CsBr", "space_group": "Pm-3m", "property": "relaxed structure and ground state", "method": {"name": "rev-vdW-DF2", "program": "VASP 6.6.1", "in_general": "The crystal is relaxed with density functional theory in VASP, a plane-wave PAW code, using rev-vdW-DF2, a nonlocal van der Waals functional, with spin. DFT starts from a learned potential's guess (PET-MAD or PET-OMat) where that lies near the starting structure, and from the starting structure too where the guess goes far. A few collinear magnetic orders are tried wherever a moment survives, and the relaxation keeps the starting symmetry unless such an order lowers it. All this is at 0 K, for perfectly ordered crystals, without zero-point energy, spin–orbit coupling or a Hubbard U. VASP gives the energies, forces and stresses, and our own optimiser moves the atoms and the cell, with the stress corrected for the finite cutoff."}, "values": {"volume_Å3_per_atom": 38.98, "density_g_per_cm3": 4.53, "formation_energy_eV_per_atom": -1.862, "band_gap_eV": 4.43, "least_direct_gap_eV": 4.43, "magnetic_order": "none"}, "structure": {"cell": {"a": 4.272}, "sites": [["Cs", "1a", 0, 0, 0], ["Br", "1b", 0.5, 0.5, 0.5]], "relaxed_in": "rev-vdW-DF2", "starting_structure": "a measured one from the Crystallography Open Database", "before_relaxation": {"space_group": "Pm-3m", "cell": {"a": 4.286}, "sites": [["Cs", "1a", 0, 0, 0], ["Br", "1b", 0.5, 0.5, 0.5]]}}, "measured": ["Measured at an unlisted temperature: a = 4.286 Å (Wyckoff, Crystal Structures, volume 1, 1963; COD 9008788). That cell is probably in the old kX units, and so may be 0.2% too short. The relaxed volume is 1.0% smaller."], "notes_on_the_results": {"notes": ["Relaxed CsBr: space group Pm-3m, 2 atoms in the primitive cell, 38.98 Å³ per atom, 4.53 g/cm³", "Neighbours: Cs has 8 Br at 3.70 Å [CsBr₈ cube]. Br has 8 Cs at 3.70 Å.", "Formation energy: −1.862 eV per atom, from bcc Cs (space group Im-3m) and solid Br₂ (space group Cmce).", "Magnetism: no moments survive from a start with parallel spins.", "Band gap (rev-vdW-DF2): 4.43 eV, direct, at Γ."]}, "run_times": {"this_calculation": ["The learned potential PET-MAD, first guess at the structure, which DFT may not use (2 atoms): 14 s on 4 vCPUs (Intel Xeon).", "VASP, rev-vdW-DF2 single point (2 atoms, 54 k-points, spin-polarised, light settings): 15 s on 16 vCPUs (Intel Xeon).", "The learned potential PET-OMat, finite-difference Hessian to precondition DFT's relaxation, 2 runs (2 atoms): 10 to 11 s each on 4 vCPUs (AMD EPYC).", "VASP, rev-vdW-DF2 relaxation, 2 runs (2 atoms): 31 s (54 k-points, 4 steps) and 31 s (256 k-points, 3 steps) on 16 vCPUs (AMD EPYC).", "VASP, rev-vdW-DF2 single point with band energies (2 atoms, 108 k-points, bands at 53 k-points): 19 s on 16 vCPUs (AMD EPYC).", "Together these used 28 vCPU-minutes."]}}